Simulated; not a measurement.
{"formula": "MgHgSe2", "space_group": "P3m1", "property": "band gap", "method": {"name": "HSE06, without phonons or spin–orbit coupling, but for the values that name the coupling", "program": "dft", "known_error": "In our tests on 150 semiconductors to which it gave 1 to 4 eV, HSE06 missed the measured gap by 0.3 eV on average, and was up to about 1 eV too narrow in ionic ones."}, "notes": ["The change that spin–orbit coupling makes to the gap is from HSE06 made self-consistent with it.", "In our tests on 16 gaps under 4 eV, HSE06 with the coupling was 0.2 eV narrower than measured on average, and it can be 1 eV narrower in an ionic crystal."], "caution": "The crystal's structure or ground state is in some doubt; see the notes after the results.", "structure": {"cell": {"a": 4.061, "c": 6.881}, "sites": [["Mg", "1a", 0, 0, 0], ["Hg", "1b", "1/3", "2/3", 0.4706], ["Se", "1b", "1/3", "2/3", 0.8377], ["Se", "1c", "2/3", "1/3", 0.2608]], "relaxed_in": "r²SCAN+rVV10", "starting_structure": "a calculated one from the Alexandria database"}, "values": {"band_gap_eV": 1.11, "gap_type": "direct", "valence_top_at": "Γ", "conduction_bottom_at": "Γ", "least_direct_gap_eV": 1.11, "band_gap_with_spin_orbit_eV": 0.98, "least_direct_gap_with_spin_orbit_eV": 0.98}, "ground_state": {"method": "r²SCAN+rVV10", "program": "dft", "energy_above_hull_meV_per_atom": 80, "band_gap_eV": 0.73, "band_gap_with_spin_orbit_eV": 0.62, "magnetic_order": "none"}, "notes_on_the_results": {"notes": ["The remaining notes are on the crystal's structure and ground state.", "Another structure of this formula, one from Alexandria in space group Pmn2_1, lies 45 meV per atom below the crystal."]}, "run_times": {"this_property": ["HSE06 single point with band energies, 2 runs (4 atoms, bands at 1 k-point): 7 s (48 k-points) and 11 s (196 k-points) on 16 vCPUs (AMD EPYC).", "HSE06+SOC single point with band energies (4 atoms, 48 k-points, bands at 1 k-point): 27 s on 16 vCPUs (AMD EPYC).", "Together these used 12 vCPU-minutes."]}}